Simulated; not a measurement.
{"series": "added X (3.0 per nm², or 2/3 for each (1×1) cell of the unreconstructed face), on bare GaAs(110)", "what_changes": "the halogen X", "about": "These values are gathered from the members' own records, and the series may have further members that aren't given here. A pair of members is compared in the methods that have both. The methods disagree on it if two put it in opposite orders, each by more than any stated margin, and it's otherwise too close to tell if one is within that margin. Signs are counted likewise. A percentage is null where the mean size is within the margin. Agreement between methods doesn't show that they're right.", "quantities": [{"quantity": "the mean energy of 1/2 X₂(g) → X(surface), in eV", "methods_and_checks": ["r²SCAN+rVV10, on the lowest structures that a search on learned potentials and DFT's relaxations found. A mean or a change counts from the starting surface. RPBE, rev-vdW-DF2 and HSE06 are single points on the r²SCAN+rVV10 structures and lattice, and of those only rev-vdW-DF2 has dispersion. The cell keeps the untreated lattice, so a modified layer can be strained. Energies have no zero-point, thermal or spin–orbit terms, and none is a barrier. Against measurements, r²SCAN+rVV10 overbound atoms on metals by a mean 12% of their bonds (28% for halogens), where RPBE erred by 5%, and its shifts of levels were off by 38%. Both missed our marks. No binding energy was checked on a semiconductor."], "members": [{"member": "F", "note": "Back bonds broken in the cell: 4. Added atoms that lie beneath a neighbour: 0. Atoms other than H, N, O, S and halogens that lie over 1.2 Å from the starting places that they best match: 1 As (up to 2.9 Å) and 1 Ga (up to 3.4 Å; 1 lifted by over 1.5 Å, and at most 1.6). New bonds among the surface's own atoms: 2 As–As and 1 As–Ga.", "r²SCAN+rVV10": -3.64, "RPBE": -3.23, "rev-vdW-DF2": -3.44, "HSE06": -3.48}, {"member": "Cl", "note": "Back bonds broken in the cell: 4. Added atoms that lie beneath a neighbour: 0. Atoms other than H, N, O, S and halogens that lie over 1.2 Å from the starting places that they best match: 1 As (up to 3.0 Å) and 1 Ga (up to 3.5 Å; 1 lifted by over 1.5 Å, and at most 1.7). New bonds among the surface's own atoms: 2 As–As and 1 As–Ga.", "r²SCAN+rVV10": -2.04, "RPBE": -1.56, "rev-vdW-DF2": -1.86, "HSE06": -1.8}, {"member": "Br", "note": "Back bonds broken in the cell: 4. Added atoms that lie beneath a neighbour: 0. Atoms other than H, N, O, S and halogens that lie over 1.2 Å from the starting places that they best match: 1 As (up to 3.0 Å) and 1 Ga (up to 3.5 Å; 1 lifted by over 1.5 Å, and at most 1.8). New bonds among the surface's own atoms: 2 As–As and 1 As–Ga.", "r²SCAN+rVV10": -1.75, "RPBE": -1.23, "rev-vdW-DF2": -1.58, "HSE06": -1.49}], "agreement": {"margin": 0.03, "all methods": {"on_each_member's_sign": {"agree": 3, "disagree": 0}, "on_each_pair's_order": {"agree": 3, "disagree": 0}}, "RPBE against r²SCAN+rVV10": {"on_each_member's_sign": {"agree": 3, "disagree": 0}, "on_each_pair's_order": {"agree": 3, "disagree": 0}, "mean_difference": 0.47, "mean_absolute_difference_as_percent_of_the_mean_size": 19.0, "mean_absolute_difference_in_changes_between_members_as_percent_of_their_mean_size": 5.8}, "rev-vdW-DF2 against r²SCAN+rVV10": {"on_each_member's_sign": {"agree": 3, "disagree": 0}, "on_each_pair's_order": {"agree": 3, "disagree": 0}, "mean_difference": 0.183, "mean_absolute_difference_as_percent_of_the_mean_size": 7.4, "mean_absolute_difference_in_changes_between_members_as_percent_of_their_mean_size": 1.6}, "HSE06 against r²SCAN+rVV10": {"on_each_member's_sign": {"agree": 3, "disagree": 0}, "on_each_pair's_order": {"agree": 3, "disagree": 0}, "mean_difference": 0.22, "mean_absolute_difference_as_percent_of_the_mean_size": 8.9, "mean_absolute_difference_in_changes_between_members_as_percent_of_their_mean_size": 5.3}}}, {"quantity": "the rise of the vacuum level over the slab's inside, in eV", "methods_and_checks": ["r²SCAN+rVV10, on the lowest structures that a search on learned potentials and DFT's relaxations found. A mean or a change counts from the starting surface. RPBE, rev-vdW-DF2 and HSE06 are single points on the r²SCAN+rVV10 structures and lattice, and of those only rev-vdW-DF2 has dispersion. The cell keeps the untreated lattice, so a modified layer can be strained. Energies have no zero-point, thermal or spin–orbit terms, and none is a barrier. Against measurements, r²SCAN+rVV10 overbound atoms on metals by a mean 12% of their bonds (28% for halogens), where RPBE erred by 5%, and its shifts of levels were off by 38%. Both missed our marks. No binding energy was checked on a semiconductor. A rebuilt layer's shift of levels depends on the structure that its search ended in, which all the methods share. In 76 such layers a second search moved it by a mean 22% (0.24 eV) in r²SCAN+rVV10, and by up to 2 eV, with a change of sign. It moved 78 plain overlayers' shifts by a mean 4%, and seven of those by 0.05 to 0.5 eV."], "members": [{"member": "F", "r²SCAN+rVV10": 0.92, "RPBE": 0.9, "rev-vdW-DF2": 0.91, "HSE06": 0.96}, {"member": "Cl", "r²SCAN+rVV10": 0.85, "RPBE": 0.86, "rev-vdW-DF2": 0.84, "HSE06": 0.9}, {"member": "Br", "r²SCAN+rVV10": 0.76, "RPBE": 0.76, "rev-vdW-DF2": 0.74, "HSE06": 0.81}], "agreement": {"margin": 0.03, "all methods": {"on_each_member's_sign": {"agree": 3, "disagree": 0}, "on_each_pair's_order": {"agree": 3, "disagree": 0}}, "RPBE against r²SCAN+rVV10": {"on_each_member's_sign": {"agree": 3, "disagree": 0}, "on_each_pair's_order": {"agree": 3, "disagree": 0}, "mean_difference": -0.00333, "mean_absolute_difference_as_percent_of_the_mean_size": 1.2, "mean_absolute_difference_in_changes_between_members_as_percent_of_their_mean_size": 18.8}, "rev-vdW-DF2 against r²SCAN+rVV10": {"on_each_member's_sign": {"agree": 3, "disagree": 0}, "on_each_pair's_order": {"agree": 3, "disagree": 0}, "mean_difference": -0.0133, "mean_absolute_difference_as_percent_of_the_mean_size": 1.6, "mean_absolute_difference_in_changes_between_members_as_percent_of_their_mean_size": 6.3}, "HSE06 against r²SCAN+rVV10": {"on_each_member's_sign": {"agree": 3, "disagree": 0}, "on_each_pair's_order": {"agree": 3, "disagree": 0}, "mean_difference": 0.0467, "mean_absolute_difference_as_percent_of_the_mean_size": 5.5, "mean_absolute_difference_in_changes_between_members_as_percent_of_their_mean_size": 6.3}}}, {"quantity": "the energy to take off GaX(g), in eV", "methods_and_checks": ["r²SCAN+rVV10. Each value is one local removal from the lowest structure that a search found, with ligands from within 5 Å. What stays behind was only relaxed, so a value is an upper bound, and can jump by several eV between members with the atom that was within reach and how well its hole heals. All the methods share those structures, so their agreement doesn't make such a jump a trend in etching. None has been checked against a measurement. RPBE, rev-vdW-DF2 and HSE06 are single points on the r²SCAN+rVV10 structures and lattice, and of those only rev-vdW-DF2 has dispersion. The cell keeps the untreated lattice, so a modified layer can be strained. Energies have no zero-point, thermal or spin–orbit terms, and none is a barrier."], "members": [{"member": "F", "note": "Bonds cut: 2 As–Ga and 1 Ga–F. It had 1 of its 1 ligand already.", "r²SCAN+rVV10": 2.7, "RPBE": 1.42, "rev-vdW-DF2": 1.92, "HSE06": 2.27}, {"member": "Cl", "note": "Bonds cut: 2 As–Ga and 1 Ga–Cl. It had 1 of its 1 ligand already.", "r²SCAN+rVV10": 2.74, "RPBE": 1.35, "rev-vdW-DF2": 2.01, "HSE06": 2.22}, {"member": "Br", "note": "Bonds cut: 2 As–Ga and 1 Ga–Br. It had 1 of its 1 ligand already.", "r²SCAN+rVV10": 2.92, "RPBE": 1.65, "rev-vdW-DF2": 2.25, "HSE06": 2.55}], "agreement": {"margin": 0.03, "all methods": {"on_each_member's_sign": {"agree": 3, "disagree": 0}, "on_each_pair's_order": {"agree": 2, "disagree": 1}}, "RPBE against r²SCAN+rVV10": {"on_each_member's_sign": {"agree": 3, "disagree": 0}, "on_each_pair's_order": {"agree": 2, "disagree": 1}, "mean_difference": -1.31, "mean_absolute_difference_as_percent_of_the_mean_size": 47.1, "mean_absolute_difference_in_changes_between_members_as_percent_of_their_mean_size": 54.5}, "rev-vdW-DF2 against r²SCAN+rVV10": {"on_each_member's_sign": {"agree": 3, "disagree": 0}, "on_each_pair's_order": {"agree": 3, "disagree": 0}, "mean_difference": -0.727, "mean_absolute_difference_as_percent_of_the_mean_size": 26.1, "mean_absolute_difference_in_changes_between_members_as_percent_of_their_mean_size": 50.0}, "HSE06 against r²SCAN+rVV10": {"on_each_member's_sign": {"agree": 3, "disagree": 0}, "on_each_pair's_order": {"agree": 2, "disagree": 1}, "mean_difference": -0.44, "mean_absolute_difference_as_percent_of_the_mean_size": 15.8, "mean_absolute_difference_in_changes_between_members_as_percent_of_their_mean_size": 68.2}}}, {"quantity": "the energy to take off GaX₃(g), in eV", "methods_and_checks": ["r²SCAN+rVV10. Each value is one local removal from the lowest structure that a search found, with ligands from within 5 Å. What stays behind was only relaxed, so a value is an upper bound, and can jump by several eV between members with the atom that was within reach and how well its hole heals. All the methods share those structures, so their agreement doesn't make such a jump a trend in etching. None has been checked against a measurement. RPBE, rev-vdW-DF2 and HSE06 are single points on the r²SCAN+rVV10 structures and lattice, and of those only rev-vdW-DF2 has dispersion. The cell keeps the untreated lattice, so a modified layer can be strained. Energies have no zero-point, thermal or spin–orbit terms, and none is a barrier."], "members": [{"member": "F", "note": "Bonds cut: 2 As–Ga and 2 Ga–F. It had 2 of its 3 ligands, and took 1 from other atoms. With the rest in its lowest known form it would be 3.64 eV in r²SCAN+rVV10.", "r²SCAN+rVV10": 4.97, "RPBE": 3.58, "rev-vdW-DF2": 4.28, "HSE06": 4.47}, {"member": "Cl", "note": "Bonds cut: 2 As–Ga and 2 Ga–Cl. It had 2 of its 3 ligands, and took 1 from other atoms.", "r²SCAN+rVV10": 4.52, "RPBE": 2.8, "rev-vdW-DF2": 3.93, "HSE06": 3.84}, {"member": "Br", "note": "Bonds cut: 2 As–Ga and 2 Ga–Br. It had 2 of its 3 ligands, and took 1 from other atoms. With the rest in its lowest known form it would be 3.14 eV in r²SCAN+rVV10.", "r²SCAN+rVV10": 4.5, "RPBE": 2.61, "rev-vdW-DF2": 3.89, "HSE06": 3.74}], "agreement": {"margin": 0.03, "all methods": {"on_each_member's_sign": {"agree": 3, "disagree": 0}, "on_each_pair's_order": {"agree": 2, "disagree": 0, "too_close_to_tell": 1}}, "RPBE against r²SCAN+rVV10": {"on_each_member's_sign": {"agree": 3, "disagree": 0}, "on_each_pair's_order": {"agree": 2, "disagree": 0, "too_close_to_tell": 1}, "mean_difference": -1.67, "mean_absolute_difference_as_percent_of_the_mean_size": 35.7, "mean_absolute_difference_in_changes_between_members_as_percent_of_their_mean_size": 106.4}, "rev-vdW-DF2 against r²SCAN+rVV10": {"on_each_member's_sign": {"agree": 3, "disagree": 0}, "on_each_pair's_order": {"agree": 2, "disagree": 0, "too_close_to_tell": 1}, "mean_difference": -0.63, "mean_absolute_difference_as_percent_of_the_mean_size": 13.5, "mean_absolute_difference_in_changes_between_members_as_percent_of_their_mean_size": 21.3}, "HSE06 against r²SCAN+rVV10": {"on_each_member's_sign": {"agree": 3, "disagree": 0}, "on_each_pair's_order": {"agree": 2, "disagree": 0, "too_close_to_tell": 1}, "mean_difference": -0.647, "mean_absolute_difference_as_percent_of_the_mean_size": 13.9, "mean_absolute_difference_in_changes_between_members_as_percent_of_their_mean_size": 55.3}}}, {"quantity": "the energy to take off AsX₃(g), in eV", "methods_and_checks": ["r²SCAN+rVV10. Each value is one local removal from the lowest structure that a search found, with ligands from within 5 Å. What stays behind was only relaxed, so a value is an upper bound, and can jump by several eV between members with the atom that was within reach and how well its hole heals. All the methods share those structures, so their agreement doesn't make such a jump a trend in etching. None has been checked against a measurement. RPBE, rev-vdW-DF2 and HSE06 are single points on the r²SCAN+rVV10 structures and lattice, and of those only rev-vdW-DF2 has dispersion. The cell keeps the untreated lattice, so a modified layer can be strained. Energies have no zero-point, thermal or spin–orbit terms, and none is a barrier."], "members": [{"member": "F", "note": "Bonds cut: 2 As–As, 1 As–Ga and 4 Ga–F. It had none of its 3 ligands, and took 3 from other atoms.", "r²SCAN+rVV10": 4.79, "RPBE": 3.03, "rev-vdW-DF2": 3.69, "HSE06": 4.15}, {"member": "Cl", "note": "Bonds cut: 2 As–As, 1 As–Ga and 4 Ga–Cl. It had none of its 3 ligands, and took 3 from other atoms.", "r²SCAN+rVV10": 4.91, "RPBE": 3.06, "rev-vdW-DF2": 4.05, "HSE06": 4.19}, {"member": "Br", "note": "Bonds cut: 2 As–As, 1 As–Ga and 4 Ga–Br. It had none of its 3 ligands, and took 3 from other atoms.", "r²SCAN+rVV10": 4.87, "RPBE": 2.89, "rev-vdW-DF2": 4.0, "HSE06": 4.09}], "agreement": {"margin": 0.03, "all methods": {"on_each_member's_sign": {"agree": 3, "disagree": 0}, "on_each_pair's_order": {"agree": 1, "disagree": 1, "too_close_to_tell": 1}}, "RPBE against r²SCAN+rVV10": {"on_each_member's_sign": {"agree": 3, "disagree": 0}, "on_each_pair's_order": {"agree": 1, "disagree": 1, "too_close_to_tell": 1}, "mean_difference": -1.86, "mean_absolute_difference_as_percent_of_the_mean_size": 38.4, "mean_absolute_difference_in_changes_between_members_as_percent_of_their_mean_size": 183.3}, "rev-vdW-DF2 against r²SCAN+rVV10": {"on_each_member's_sign": {"agree": 3, "disagree": 0}, "on_each_pair's_order": {"agree": 3, "disagree": 0}, "mean_difference": -0.943, "mean_absolute_difference_as_percent_of_the_mean_size": 19.4, "mean_absolute_difference_in_changes_between_members_as_percent_of_their_mean_size": 200.0}, "HSE06 against r²SCAN+rVV10": {"on_each_member's_sign": {"agree": 3, "disagree": 0}, "on_each_pair's_order": {"agree": 2, "disagree": 1}, "mean_difference": -0.713, "mean_absolute_difference_as_percent_of_the_mean_size": 14.7, "mean_absolute_difference_in_changes_between_members_as_percent_of_their_mean_size": 116.7}}}]}